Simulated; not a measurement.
{"formula": "BaTiN2", "space_group": "P4/nmm", "property": "Seebeck coefficient against doping and temperature", "of": {"carriers": "holes"}, "method": {"name": "Boltzmann equation at a constant relaxation time, on r²SCAN's bands with spin–orbit coupling", "program": "The DFT code and BoltzTraP2 26.3.1", "known_error": "In our only tests with gaps over 1 eV in r²SCAN, on three oxides and TiCoSb, whose gaps reach 2.2 eV, it fell short of all 14 measured coefficients, typically by a third. Our checks add no k-points between the lines that a note describes, so a value can occasionally be off by several times what they show, above all where many bands cross near an edge, as in a supercell."}, "notes": ["Each mass is that of one parabolic band with as many holes and the same conductivity or Seebeck coefficient. Those are of the holes alone, and count the undoped crystal's own among them.", "While one sign of carrier conducts, the coefficient depends on how the relaxation time changes with energy, and not on its length. The second set of values has scattering in proportion to the density of states, which in doped crystals missed measurements by more, nearly always falling short, and sometimes had the wrong sign.", "Doping only moves the Fermi level in the static crystal's bands, which is crude at 10²¹ per cm³. Phonon drag and polarons are left out, and whether the crystal can be so doped or so heated isn't calculated."], "caution": "Some of these results are doubtful; see the notes after them.", "structure": {"origin_choice": 2, "cell": {"a": 3.985, "c": 8.04}, "sites": [["Ba", "2c", 0.25, 0.25, 0.3309], ["Ti", "2c", 0.25, 0.25, 0.9207], ["N", "2a", 0.75, 0.25, 0], ["N", "2c", 0.25, 0.25, 0.6953]], "relaxed_in": "r²SCAN", "starting_structure": "a calculated one, made by putting other elements into a structure from the Materials Project or the Crystallography Open Database and relaxing it with the learned potential PET-OMat"}, "values": {"net_doping_per_cm3": [1e+18, 1e+19, 1e+20, 1e+21], "seebeck_coefficient_microvolt_per_K": {"300 K": [672, 474, 276, 86], "600 K": [734, 537, 339, 146], "900 K": [335, 569, 379, 185]}, "seebeck_coefficient_with_scattering_by_density_of_states_microvolt_per_K": {"300 K": [668, 469, 271, 79], "600 K": [715, 525, 326, 130], "900 K": [-428, 473, 360, 165]}, "seebeck_coefficient_by_axis_microvolt_per_K": {"a": {"300 K": [673, 474, 276, 86], "600 K": [734, 537, 339, 146], "900 K": [335, 569, 379, 185]}, "c": {"300 K": [null, null, null, null], "600 K": [null, null, null, null], "900 K": [null, null, null, null]}}, "conductivity_over_relaxation_time_1e18_per_ohm_m_s": {"300 K": [0.029, 0.29, 2.9, 29], "600 K": [0.029, 0.29, 2.9, 29], "900 K": [0.048, 0.29, 2.9, 28]}, "conductivity_over_relaxation_time_by_axis_1e18_per_ohm_m_s": {"a": {"300 K": [0.044, 0.44, 4.4, 44], "600 K": [0.043, 0.43, 4.3, 43], "900 K": [0.072, 0.43, 4.3, 42]}, "c": {"300 K": [null, null, null, null], "600 K": [null, null, null, null], "900 K": [null, null, null, null]}}, "undoped_seebeck_coefficient_microvolt_per_K": {"600 K": -359, "900 K": -211}, "undoped_seebeck_coefficient_with_scattering_by_density_of_states_microvolt_per_K": {"600 K": -824, "900 K": -556}, "undoped_seebeck_coefficient_by_axis_microvolt_per_K": {"a": {"600 K": -360, "900 K": -212}, "c": {"600 K": null, "900 K": null}}, "undoped_conductivity_over_relaxation_time_1e18_per_ohm_m_s": {"600 K": 0.0013, "900 K": 0.049}, "undoped_conductivity_over_relaxation_time_by_axis_1e18_per_ohm_m_s": {"a": {"600 K": 0.0019, "900 K": 0.073}, "c": {"600 K": null, "900 K": null}}, "undoped_carriers_of_each_sign_per_cm3": {"600 K": 1.2e+16, "900 K": 4.8e+17}, "fermi_level_below_the_valence_band_top_eV": {"300 K": [-0.15, -0.09, -0.02, 0.08], "600 K": [-0.33, -0.21, -0.09, 0.07], "900 K": [-0.52, -0.36, -0.17, 0.04]}, "conductivity_mass_in_electron_masses": {"300 K": [0.97, 0.97, 0.96, 0.97], "600 K": [0.97, 0.97, 0.97, 0.99], "900 K": [0.99, 0.99, 0.99, 1.0]}, "seebeck_mass_in_electron_masses": {"300 K": [4.0, 4.0, 3.9, 3.0], "600 K": [3.3, 3.2, 3.2, 2.9], "900 K": [3.0, 3.0, 2.9, 2.8]}, "highest_power_factor_over_relaxation_time_1e10_W_per_m_K2_s": {"300 K": 29, "600 K": 61, "900 K": 97}, "doping_at_that_power_factor_per_cm3": {"300 K": 4e+20, "600 K": 8e+20, "900 K": 1e+21}, "seebeck_coefficient_at_that_power_factor_microvolt_per_K": {"300 K": 168, "600 K": 161, "900 K": 185}, "gap_of_these_bands_eV": 1.0}, "ground_state": {"method": "r²SCAN", "program": "dft", "energy_above_hull_meV_per_atom": 0, "magnetic_order": "none"}, "notes_on_the_results": {"notes": ["The undoped crystal's own electrons and holes change the coefficient by 10 μV/K or more up to 10¹⁸ per cm³ at 900 K, and the second set's often at heavier doping and lower temperature too. Those values hang on the gap, and on giving electrons and holes the same relaxation time. r²SCAN usually makes a gap too narrow. HSE06 gives these bands a gap of 1.74 eV.", "The bands have a gap of 1.00 eV, against a gap of 1.00 eV without spin–orbit coupling.", "Within 0.3 eV of their top, the valence bands have maxima at M (one valley, shared by 2 bands), at Z (one valley, 0.17 eV lower) and at Z (one valley, 0.24 eV lower). Valleys with a barrier of under 15 meV between them count as one. Where two bands cross, the interpolation can make the crossing look like a valley.", "The sums count the calculated bands' states within 1.2 eV of the band edges, with BoltzTraP2's limit on the Fermi function's argument (fd._FD_XMAX) set to 60. For the second set, our script finds the mean squared velocity at each energy in bins of 0.005 meV, on up to eight randomly shifted k-meshes.", "BoltzTraP2 interpolated the bands from 488 k-points that symmetry leaves distinct, and misses further points near the edges by about 1 meV. The crystal's lattice planes lie up to 8.0 Å apart, so each k-point near a band edge was put on a line of 12 across the zone, at right angles to those planes. As a check, the sums were repeated with lines of half as many, and with a Fourier series that is smoother from one line to the next, each time with other random shifts. That changes the given tables of Seebeck coefficients and conductivities by 3% or less, with a coefficient's size taken as at least 86 μV/K and at most 500. Any that it changes by over 5%, or doesn't give, is null, as is an axis's coefficient wherever its conductivity is. So is any mass or power factor that rests on one, or itself changes by over 10%, or whose best doping isn't settled.", "The undoped values hang on the gap, and the coefficient above all on the assumption that electrons and holes have the same relaxation time. At 600 K they hold only for a perfect crystal, since a real one's defects can outnumber so few carriers. At 300 K so few carriers cross the gap that they aren't given.", "The values without an axis are for grains of all orientations side by side. It can conduct under 5% as well along c as it does at best, so the coefficient there is of little use, and a few carriers of the other sign can set it.", "The highest power factor is sought among the dopings of 10¹⁷ to 10²¹ per cm³ that give the coefficient the carriers' own sign, and leave the Fermi level within 0.5 eV of the gap. At 900 K it is still rising at one of those limits.", "The remaining notes are on the crystal's structure and ground state.", "At its size, the gap in r²SCAN is typically 20 to 40% too narrow, by our tests, and can be under half the real one."]}, "run_times": {"this_property": ["r²SCAN+SOC single point with band energies, 3 runs (8 atoms, 64 k-points): from 7 s (bands at 40 k-points) to 15 s (bands at 191 k-points) on 16 vCPUs (AMD EPYC), summing to 34 s.", "r²SCAN+SOC single point with band energies (8 atoms, 64 k-points, bands at 22 k-points): 13 s on 4 vCPUs (AMD EPYC).", "r²SCAN+SOC single point with band energies (8 atoms, 64 k-points, bands at 151 k-points): 62 s on 4 vCPUs (Intel Xeon).", "BoltzTraP2, band interpolation and Boltzmann transport, 3 runs (8 atoms, 7 bands): from 12 s (488 irreducible k-points) to 27 s (384 irreducible k-points) on 4 vCPUs (AMD EPYC), summing to 63 s.", "BoltzTraP2, band interpolation and search for valleys (8 atoms, 7 bands, 343 irreducible k-points): 11 s on 4 vCPUs (AMD EPYC).", "Together these used 19 vCPU-minutes."]}}